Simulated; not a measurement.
{"material": "amorphous SiO₂/largely crystalline HfO₂ with an oxide layer of 50% Ba and 50% Po", "family": "dipole layers between amorphous silica and largely crystalline hafnia", "design": {"dopant": "Ba", "codopant": "Po", "share": 50}, "added_cations_1e14_per_cm2": {"Ba": 3.63, "Po": 3.63}, "method": "Learned potentials made this structure. NEP89 quenched the two films, and PET-MAD relaxed them, and then, with every mass set to 25 u, melted the middle of the stack at 5000 K, held it at 3200 K for 4.5 ps, cooled it to 1400 K in 9 ps and then to 100 K, and relaxed it. r²SCAN at 500 eV (PAW, Γ point, dipole correction) then relaxed it for up to 12 steps, towards 0.12 eV/Å. Atoms tagged 0 stayed where the potentials put them, and those tagged 2 moved as one body. The undoped stacks' and crystalline oxides' values were calculated beforehand in the DFT code, with the same PAW files. A threshold shift is the vacuum step of a blank, which is the same stack with a layer of HfO₂, less this stack's.", "check_against_measurements": "This method missed its check: for six elements, differences between mean shifts were 0.32 V off, where 0.25 was allowed and predicting no change gives 0.44. That supports a large change's direction, and not its size. The other quantities are unchecked. No measured shift was compared for Ba. No measured shift was compared for Po.", "limits": "There is no silicon channel, gate metal or fixed charge, and the layer was put at the interface by hand. The potentials have no explicit long-range electrostatics. PET-MAD's energies favour large dipoles more than r²SCAN's do, so it probably exaggerates differences between layers. The slab's free faces can set its gap. The melt's height is fixed by an assumed volume for each oxide, which the added thickness mostly repeats.", "note": "This is one small glass. Its step scatters from glass to glass by 0.6 to 1.2 V, depending on the layer, so only the mean of many is a prediction. A state's shares are as the DFT code divides it among the atoms, and another division would give other shares.", "zero_of_the_shifts": "The blank only adds HfO₂ to HfO₂, which should shift nothing, yet its vacuum step lies 0.26 ± 0.05 V from that of the stack with no layer, for an unknown cause. So the zero of these shifts is unsure by about that much, and those from the blank were mostly more negative than the measured ones.", "threshold_shift_of_all_cells_V": {"mean": -1.152, "standard_error": 0.073, "cells": 127, "mean_from_the_stack_with_no_layer": -0.888}, "r2SCAN": {"vacuum_step_hafnia_less_silica_eV": -0.428, "slab_gap_eV": 2.579, "highest_filled_state_shares": {"O": 0.92, "Si": 0.0, "Hf": 0.0, "Ba": 0.08, "Po": 0.0}, "lowest_empty_state_shares": {"O": 0.46, "Si": 0.03, "Hf": 0.02, "Ba": 0.06, "Po": 0.44}, "threshold_shift_V": -1.065, "largest_force_left_eV_per_angstrom": 0.406, "dopants": {"Ba": {"effective_coordination_number": 5.02, "oxygen_bond_angstrom": 2.67, "share_of_its_oxygens_on_Si": 0.44, "share_of_its_oxygens_on_Hf": 0.62}, "Po": {"effective_coordination_number": 3.51, "oxygen_bond_angstrom": 2.043, "share_of_its_oxygens_on_Si": 0.38, "share_of_its_oxygens_on_Hf": 0.62}}, "Si_O_Si_bridges": 42, "oxygens_on_one_Si": 14, "O_O_bonds": 0}, "HSE06_on_that_structure": {"vacuum_step_hafnia_less_silica_eV": -0.453, "slab_gap_eV": 3.436}, "structure_from_the_learned_potentials": {"cell_angstrom": [10.5, 10.5, 30.0], "elements": "O Si Si O O Si Si O O Si O O Si O O O O O Si O O O O O O O O O Si O O Si O O O Si Si O O O Si O O O Si O O Si O O Si Si Si O Si O O O O Si O O Si Si Si O Si Si O O O O Hf Hf O Hf Hf O O O Hf Hf O O O O O O O O O O Hf O O O Hf Hf Hf O O O O O O Hf O Hf O O O O O O O O O Hf Hf Hf O O O Hf O O O Hf O O Hf Hf Hf O O Hf O O Hf O O Hf O Hf O Ba O Ba Po Po Po O O Po Ba O O O O Ba O O O O", "tags": "10001011111010010011000010101010111011110000100001011100011010100010011012111211221212221212222112122111222112121122222121111112121121222211112211111111111111111111", "positions_angstrom": [[10.21, 0.249, 9.979], [2.773, 7.508, 6.301], [5.548, 6.995, 7.105], [3.584, 1.217, 8.046], [2.736, 1.586, 10.607], [3.217, 6.475, 8.812], [0.115, 5.035, 10.76], [3.507, 3.726, 12.673], [4.248, 10.011, 9.987], [4.5, 9.566, 11.544], [8.37, 2.527, 9.308], [2.497, 7.604, 7.901], [3.029, 5.074, 11.409], [8.548, 8.969, 6.143], [0.393, 4.509, 6.88], [0.544, 8.344, 10.29], [6.854, 7.806, 7.617], [10.115, 5.268, 9.243], [3.91, 1.078, 9.616], [3.267, 8.741, 12.216], [9.142, 8.653, 8.714], [6.147, 5.694, 6.344], [2.276, 0.732, 5.914], [8.913, 0.657, 7.68], [1.571, 4.352, 11.006], [10.33, 0.14, 5.536], [0.493, 3.379, 16.186], [8.212, 4.478, 7.587], [6.467, 8.283, 17.042], [4.796, 1.503, 5.764], [9.46, 4.005, 11.364], [2.027, 4.667, 6.834], [2.952, 6.493, 10.387], [9.384, 9.539, 12.058], [5.191, 2.05, 9.961], [0.05, 9.358, 9.134], [5.484, 3.624, 9.826], [4.653, 0.471, 12.364], [5.872, 8.729, 11.697], [0.821, 8.173, 12.927], [6.69, 4.342, 7.044], [7.545, 0.778, 5.42], [4.416, 7.71, 6.149], [2.776, 3.269, 6.424], [8.956, 0.196, 11.021], [5.593, 3.934, 8.187], [2.401, 5.958, 5.866], [9.656, 5.201, 7.695], [9.346, 6.672, 7.084], [8.625, 1.673, 11.762], [8.824, 0.057, 6.148], [1.847, 3.74, 16.934], [10.179, 7.97, 11.665], [8.543, 7.368, 11.514], [1.202, 10.078, 6.241], [2.55, 5.073, 8.322], [4.798, 6.534, 8.466], [0.095, 6.301, 11.715], [4.401, 4.574, 10.54], [6.364, 1.635, 6.177], [6.856, 3.844, 10.797], [6.475, 1.238, 7.759], [8.28, 3.018, 10.828], [3.366, 1.736, 6.531], [7.773, 1.135, 8.742], [0.888, 9.844, 7.832], [2.402, 7.631, 13.037], [8.456, 7.984, 7.409], [6.737, 3.186, 5.932], [2.852, 6.093, 12.739], [7.632, 0.126, 10.018], [1.851, 8.677, 5.648], [4.605, 3.407, 20.408], [4.572, 2.286, 24.154], [4.348, 10.426, 18.403], [8.062, 3.937, 20.437], [0.829, 8.842, 20.383], [2.82, 1.138, 24.578], [6.82, 2.364, 19.981], [5.951, 1.975, 16.606], [2.818, 10.203, 23.051], [6.324, 10.202, 23.049], [4.492, 7.22, 20.048], [4.571, 3.539, 22.572], [1.228, 6.855, 20.016], [6.323, 8.829, 24.519], [9.822, 8.828, 24.53], [8.082, 8.791, 22.568], [6.25, 4.861, 20.88], [2.819, 6.39, 24.58], [9.811, 10.074, 20.953], [4.571, 0.814, 22.764], [9.819, 4.948, 23.055], [8.071, 6.067, 22.76], [6.322, 1.137, 24.577], [2.948, 7.229, 17.758], [6.056, 6.268, 19.004], [4.571, 7.536, 24.151], [9.67, 9.175, 17.652], [1.063, 8.79, 22.568], [8.073, 3.541, 22.571], [1.604, 4.596, 18.431], [3.067, 4.682, 20.92], [9.316, 2.223, 20.772], [1.07, 0.818, 22.762], [2.818, 4.95, 23.058], [4.57, 6.064, 22.765], [2.949, 6.005, 19.369], [6.228, 8.398, 18.684], [6.323, 3.578, 24.526], [8.544, 0.106, 18.486], [8.073, 0.817, 22.759], [6.483, 6.248, 13.299], [9.57, 3.861, 18.845], [1.07, 3.539, 22.575], [2.817, 8.83, 24.519], [6.321, 6.389, 24.578], [8.073, 2.284, 24.153], [6.321, 4.951, 23.054], [10.052, 5.971, 18.98], [4.572, 8.789, 22.568], [2.622, 7.806, 14.649], [7.954, 5.682, 19.106], [2.437, 0.792, 18.486], [0.628, 1.579, 18.812], [9.607, 7.975, 19.226], [4.044, 1.613, 14.627], [8.073, 7.536, 24.15], [9.84, 4.982, 20.965], [9.817, 3.576, 24.529], [8.098, 0.626, 20.33], [4.698, 0.6, 16.298], [1.068, 7.538, 24.152], [0.014, 6.358, 17.084], [9.818, 6.385, 24.58], [9.821, 10.198, 23.053], [9.821, 1.133, 24.58], [1.069, 6.065, 22.764], [4.73, 9.276, 20.03], [3.31, 2.025, 19.938], [10.109, 0.534, 15.653], [1.856, 6.812, 16.28], [2.821, 3.579, 24.53], [1.07, 2.284, 24.157], [2.582, 10.478, 16.476], [8.536, 2.338, 17.006], [2.757, 9.736, 20.63], [9.954, 2.95, 13.958], [6.617, 6.828, 11.444], [3.066, 1.75, 12.735], [0.633, 3.079, 20.134], [5.656, 9.34, 16.141], [8.056, 3.964, 14.976], [1.236, 10.07, 14.997], [5.276, 4.055, 15.102], [4.651, 4.778, 18.802], [2.814, 2.467, 17.28], [6.139, 6.649, 16.947], [1.034, 9.627, 18.546], [8.504, 6.379, 14.983], [0.443, 8.514, 16.007], [8.06, 8.398, 16.687], [2.59, 4.934, 16.046], [6.32, 10.196, 20.873]]}, "structure_after_r2SCAN": {"cell_angstrom": [10.5, 10.5, 30.0], "elements": "O Si Si O O Si Si O O Si O O Si O O O O O Si O O O O O O O O O Si O O Si O O O Si Si O O O Si O O O Si O O Si O O Si Si Si O Si O O O O Si O O Si Si Si O Si Si O O O O Hf Hf O Hf Hf O O O Hf Hf O O O O O O O O O O Hf O O O Hf Hf Hf O O O O O O Hf O Hf O O O O O O O O O Hf Hf Hf O O O Hf O O O Hf O O Hf Hf Hf O O Hf O O Hf O O Hf O Hf O Ba O Ba Po Po Po O O Po Ba O O O O Ba O O O O", "tags": "10001011111010010011000010101010111011110000100001011100011010100010011012111211221212221212222112122111222112121122222121111112121121222211112211111111111111111111", "positions_angstrom": [[10.2, 0.279, 9.931], [2.773, 7.508, 6.301], [5.548, 6.995, 7.105], [3.584, 1.217, 8.046], [2.664, 1.723, 10.562], [3.217, 6.475, 8.812], [0.109, 5.088, 10.756], [3.482, 3.884, 12.64], [4.207, 10.129, 10.094], [4.412, 9.751, 11.674], [8.367, 2.53, 9.288], [2.497, 7.604, 7.901], [3.023, 5.187, 11.437], [8.548, 8.969, 6.143], [0.393, 4.509, 6.88], [0.478, 8.376, 10.335], [6.854, 7.806, 7.617], [10.115, 5.268, 9.243], [3.858, 1.167, 9.637], [3.176, 8.882, 12.268], [9.142, 8.653, 8.714], [6.147, 5.694, 6.344], [2.276, 0.732, 5.914], [8.913, 0.657, 7.68], [1.566, 4.442, 11.041], [10.33, 0.14, 5.536], [0.485, 3.406, 16.141], [8.212, 4.478, 7.587], [6.06, 8.862, 17.06], [4.796, 1.503, 5.764], [9.452, 4.04, 11.31], [2.027, 4.667, 6.834], [2.949, 6.563, 10.38], [9.379, 9.633, 12.042], [5.153, 2.116, 9.984], [0.05, 9.358, 9.134], [5.466, 3.686, 9.84], [4.489, 0.67, 12.489], [5.822, 8.966, 11.885], [0.732, 8.216, 12.977], [6.69, 4.342, 7.044], [7.545, 0.778, 5.42], [4.416, 7.71, 6.149], [2.776, 3.269, 6.424], [8.971, 0.272, 11.006], [5.593, 3.934, 8.187], [2.401, 5.958, 5.866], [9.656, 5.201, 7.695], [9.346, 6.672, 7.084], [8.627, 1.738, 11.746], [8.824, 0.057, 6.148], [1.762, 3.956, 16.934], [10.114, 8.032, 11.75], [8.455, 7.456, 12.102], [1.202, 10.078, 6.241], [2.55, 5.073, 8.322], [4.798, 6.534, 8.466], [-0.016, 6.366, 11.663], [4.407, 4.669, 10.537], [6.364, 1.635, 6.177], [6.86, 3.89, 10.763], [6.475, 1.238, 7.759], [8.277, 3.064, 10.798], [3.366, 1.736, 6.531], [7.773, 1.135, 8.742], [0.888, 9.844, 7.832], [2.326, 7.768, 13.102], [8.456, 7.984, 7.409], [6.737, 3.186, 5.932], [2.8, 6.237, 12.753], [7.628, 0.147, 10.025], [1.851, 8.677, 5.648], [4.252, 3.902, 20.391], [4.162, 2.881, 24.096], [4.057, 10.996, 18.527], [7.674, 4.502, 20.383], [0.334, 9.295, 20.345], [2.411, 1.732, 24.52], [6.319, 2.952, 20.017], [5.722, 2.566, 16.453], [2.408, 10.798, 22.993], [5.914, 10.796, 22.991], [4.039, 7.724, 19.989], [4.161, 4.134, 22.514], [0.816, 7.33, 19.889], [5.914, 9.424, 24.461], [9.412, 9.423, 24.472], [7.672, 9.386, 22.51], [5.871, 5.473, 20.834], [2.409, 6.985, 24.522], [9.38, 10.627, 20.887], [4.162, 1.409, 22.705], [9.409, 5.543, 22.997], [7.661, 6.661, 22.702], [5.912, 1.732, 24.519], [2.56, 7.586, 17.649], [5.635, 6.783, 18.958], [4.161, 8.131, 24.093], [9.218, 9.858, 17.602], [0.653, 9.385, 22.51], [7.664, 4.136, 22.512], [1.453, 4.855, 18.361], [2.643, 5.205, 20.887], [8.905, 2.794, 20.653], [0.66, 1.412, 22.704], [2.408, 5.544, 23.0], [4.16, 6.658, 22.706], [2.552, 6.456, 19.32], [5.848, 8.916, 18.717], [5.913, 4.173, 24.467], [8.08, 0.721, 18.464], [7.663, 1.412, 22.701], [6.068, 6.41, 13.262], [9.253, 4.411, 18.783], [0.66, 4.134, 22.517], [2.407, 9.424, 24.461], [5.911, 6.983, 24.52], [7.663, 2.879, 24.095], [5.911, 5.545, 22.996], [9.591, 6.518, 18.902], [4.162, 9.384, 22.51], [2.496, 7.962, 14.701], [7.525, 6.161, 18.969], [2.089, 1.129, 18.7], [0.375, 2.161, 18.752], [9.184, 8.505, 19.132], [3.587, 1.957, 14.653], [7.663, 8.131, 24.092], [9.384, 5.603, 20.897], [9.407, 4.171, 24.471], [7.677, 1.208, 20.32], [4.316, 1.283, 16.461], [0.658, 8.132, 24.094], [-0.34, 6.538, 16.99], [9.408, 6.98, 24.522], [9.411, 10.793, 22.995], [9.411, 1.728, 24.522], [0.659, 6.66, 22.706], [4.372, 9.76, 20.074], [2.874, 2.556, 20.058], [9.765, 0.718, 15.991], [1.516, 7.018, 16.213], [2.411, 4.174, 24.472], [0.66, 2.878, 24.099], [2.234, 10.817, 16.642], [8.283, 2.919, 16.946], [2.322, 10.274, 20.524], [9.856, 3.488, 13.942], [6.559, 7.115, 11.547], [2.901, 1.96, 12.702], [0.297, 3.633, 20.058], [5.236, 9.968, 16.25], [8.026, 4.536, 14.934], [0.926, 10.415, 15.225], [4.955, 4.595, 14.979], [4.284, 5.269, 18.776], [2.829, 2.753, 17.323], [5.738, 7.235, 16.908], [0.578, 10.143, 18.574], [8.162, 6.996, 14.976], [0.151, 8.761, 16.039], [7.654, 8.983, 16.678], [2.393, 5.166, 15.982], [5.928, 10.757, 20.857]]}, "run_times": ["melt and quench of 2 cells with the learned potential PET-MAD, 64 runs (164 atoms): 2,503 to 6,316 s each on 4 vCPUs (AMD EPYC, Intel Xeon).", "r²SCAN relaxation, 127 runs (164 atoms): 469 to 2,619 s each on 16 vCPUs (AMD EPYC, Intel Xeon).", "HSE06 single point, 4 runs (164 atoms): 750 to 1,124 s each on 16 vCPUs (AMD EPYC, Intel Xeon)."]}